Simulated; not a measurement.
{"series": "Core levels after adsorption of SiMe4 on metals with adsorbed O", "what_changes": "the metal, with its usual cover of O", "about": "These values are gathered from the members' own records, and the series may have further members that aren't given here. A pair of members is compared in the methods that have both. The methods disagree on it if two put it in opposite orders, each by more than any stated margin, and it's otherwise too close to tell if one is within that margin. Signs are counted likewise. A percentage is null where the mean size is within the margin. Agreement between methods doesn't show that they're right.", "quantities": [{"quantity": "Si 2p3/2 binding energy from the Fermi level, in eV", "methods_and_checks": ["Plane-wave PAW DFT in VASP 6.6.1, as the difference of total energies with and without a core hole, corrected on a surface for the hole's periodic images. Each functional takes the same structure, which r²SCAN+rVV10 in our DFT code relaxed, mostly from a learned potential's proposal. Each element's binding energies are tied to one measured line, so the functionals' agreement on their size shows little, and it's their changes between members that test them. The runs have a frozen core, and on our test molecules r²SCAN's 2p shifts of Al, Si, P and S were on average 6 to 7% larger than all-electron PySCF's, by up to 0.6 eV, and some metals' were off by as large a share or more. A small shift whose initial- and final-state parts nearly cancel can be off by a larger one. A member with unlike atoms of an element gives the sort that its note names. Unless the quantity names an element, that atom can be of another element from one member to the next, as the one that binds comes first. Outside metals each face has its own zero, its vacuum level, so a change of binding energy between faces includes that of their potentials, and spectra wouldn't show it as it stands. Members can differ in their site and coverage, and their own records have the known errors."], "members": [{"member": "Ru(0001), with a quarter layer of O in hcp hollows (2×2)", "note": "2p3/2 of Si in SiMe4, bonded to 4 C; its own record has a doubt; its sort is unchecked against measurements. With a hole in every cell the work function is under 2 eV, so the species probably draws too many electrons.", "r²SCAN": 99.98, "RPBE": 100.05, "PBEsol": 99.94}, {"member": "Ir(111), with a quarter layer of O in fcc hollows (2×2)", "note": "2p3/2 of Si in SiMe4, bonded to 4 C; its sort is unchecked against measurements", "r²SCAN": 99.61, "RPBE": 99.72, "PBEsol": 99.63}], "agreement": {"margin": 0.1, "all methods": {"on_each_member's_sign": {"agree": 2, "disagree": 0}, "on_each_pair's_order": {"agree": 1, "disagree": 0}}, "RPBE against r²SCAN": {"on_each_member's_sign": {"agree": 2, "disagree": 0}, "on_each_pair's_order": {"agree": 1, "disagree": 0}, "mean_difference": 0.09, "mean_absolute_difference_as_percent_of_the_mean_size": 0.1, "mean_absolute_difference_in_changes_between_members_as_percent_of_their_mean_size": 10.8}, "PBEsol against r²SCAN": {"on_each_member's_sign": {"agree": 2, "disagree": 0}, "on_each_pair's_order": {"agree": 1, "disagree": 0}, "mean_difference": -0.01, "mean_absolute_difference_as_percent_of_the_mean_size": 0.0, "mean_absolute_difference_in_changes_between_members_as_percent_of_their_mean_size": 16.2}}}, {"quantity": "shift from free SiMe4's Si bonded to 4 C, in eV", "methods_and_checks": ["Plane-wave PAW DFT in VASP 6.6.1, as the difference of total energies with and without a core hole, corrected on a surface for the hole's periodic images. Each functional takes the same structure, which r²SCAN+rVV10 in our DFT code relaxed, mostly from a learned potential's proposal. Each element's binding energies are tied to one measured line, so the functionals' agreement on their size shows little, and it's their changes between members that test them. The runs have a frozen core, and on our test molecules r²SCAN's 2p shifts of Al, Si, P and S were on average 6 to 7% larger than all-electron PySCF's, by up to 0.6 eV, and some metals' were off by as large a share or more. A small shift whose initial- and final-state parts nearly cancel can be off by a larger one. A member with unlike atoms of an element gives the sort that its note names. Unless the quantity names an element, that atom can be of another element from one member to the next, as the one that binds comes first. Outside metals each face has its own zero, its vacuum level, so a change of binding energy between faces includes that of their potentials, and spectra wouldn't show it as it stands. Members can differ in their site and coverage, and their own records have the known errors."], "members": [{"member": "Ru(0001), with a quarter layer of O in hcp hollows (2×2)", "note": "2p3/2 of Si in SiMe4, bonded to 4 C; counted from free SiMe4's Si bonded to 4 C; its own record has a doubt; its sort is unchecked against measurements. With a hole in every cell the work function is under 2 eV, so the species probably draws too many electrons.", "r²SCAN": -0.51, "RPBE": -0.57, "PBEsol": -0.49}, {"member": "Ir(111), with a quarter layer of O in fcc hollows (2×2)", "note": "2p3/2 of Si in SiMe4, bonded to 4 C; counted from free SiMe4's Si bonded to 4 C; its sort is unchecked against measurements", "r²SCAN": -0.38, "RPBE": -0.45, "PBEsol": -0.37}], "agreement": {"margin": 0.1, "all methods": {"on_each_member's_sign": {"agree": 2, "disagree": 0}, "on_each_pair's_order": {"agree": 1, "disagree": 0}}, "RPBE against r²SCAN": {"on_each_member's_sign": {"agree": 2, "disagree": 0}, "on_each_pair's_order": {"agree": 1, "disagree": 0}, "mean_difference": -0.065, "mean_absolute_difference_as_percent_of_the_mean_size": 14.6, "mean_absolute_difference_in_changes_between_members_as_percent_of_their_mean_size": 7.7}, "PBEsol against r²SCAN": {"on_each_member's_sign": {"agree": 2, "disagree": 0}, "on_each_pair's_order": {"agree": 1, "disagree": 0}, "mean_difference": 0.015, "mean_absolute_difference_as_percent_of_the_mean_size": 3.4, "mean_absolute_difference_in_changes_between_members_as_percent_of_their_mean_size": 7.7}}}, {"quantity": "C 1s binding energy from the Fermi level, in eV", "methods_and_checks": ["Plane-wave PAW DFT in VASP 6.6.1, as the difference of total energies with and without a core hole, corrected on a surface for the hole's periodic images. Each functional takes the same structure, which r²SCAN+rVV10 in our DFT code relaxed, mostly from a learned potential's proposal. Each element's binding energies are tied to one measured line, so the functionals' agreement on their size shows little, and it's their changes between members that test them. The runs have a frozen core, and on our test molecules r²SCAN's 2p shifts of Al, Si, P and S were on average 6 to 7% larger than all-electron PySCF's, by up to 0.6 eV, and some metals' were off by as large a share or more. A small shift whose initial- and final-state parts nearly cancel can be off by a larger one. A member with unlike atoms of an element gives the sort that its note names. Unless the quantity names an element, that atom can be of another element from one member to the next, as the one that binds comes first. Outside metals each face has its own zero, its vacuum level, so a change of binding energy between faces includes that of their potentials, and spectra wouldn't show it as it stands. Members can differ in their site and coverage, and their own records have the known errors."], "members": [{"member": "Ru(0001), with a quarter layer of O in hcp hollows (2×2)", "note": "1s of C in SiMe4, bonded to 3 H and Si; the mean of 3 at 283.82 and 1 at 283.46 in r²SCAN; its own record has a doubt; its sort is unchecked against measurements. With a hole in every cell the work function is under 2 eV, so the species probably draws too many electrons.", "r²SCAN": 283.73, "RPBE": 283.84, "PBEsol": 283.71}, {"member": "Ir(111), with a quarter layer of O in fcc hollows (2×2)", "note": "1s of C in SiMe4, bonded to 3 H and Si; the mean of 3 at 283.50 and 1 at 283.08 in r²SCAN; its own record has a doubt; its sort is unchecked against measurements. With a hole in every cell the work function is under 2 eV, so the species probably draws too many electrons.", "r²SCAN": 283.4, "RPBE": 283.56, "PBEsol": 283.45}], "agreement": {"margin": 0.1, "all methods": {"on_each_member's_sign": {"agree": 2, "disagree": 0}, "on_each_pair's_order": {"agree": 1, "disagree": 0}}, "RPBE against r²SCAN": {"on_each_member's_sign": {"agree": 2, "disagree": 0}, "on_each_pair's_order": {"agree": 1, "disagree": 0}, "mean_difference": 0.135, "mean_absolute_difference_as_percent_of_the_mean_size": 0.0, "mean_absolute_difference_in_changes_between_members_as_percent_of_their_mean_size": 15.2}, "PBEsol against r²SCAN": {"on_each_member's_sign": {"agree": 2, "disagree": 0}, "on_each_pair's_order": {"agree": 1, "disagree": 0}, "mean_difference": 0.015, "mean_absolute_difference_as_percent_of_the_mean_size": 0.0, "mean_absolute_difference_in_changes_between_members_as_percent_of_their_mean_size": 21.2}}}, {"quantity": "shift from free SiMe4's C bonded to 3 H and Si, in eV", "methods_and_checks": ["Plane-wave PAW DFT in VASP 6.6.1, as the difference of total energies with and without a core hole, corrected on a surface for the hole's periodic images. Each functional takes the same structure, which r²SCAN+rVV10 in our DFT code relaxed, mostly from a learned potential's proposal. Each element's binding energies are tied to one measured line, so the functionals' agreement on their size shows little, and it's their changes between members that test them. The runs have a frozen core, and on our test molecules r²SCAN's 2p shifts of Al, Si, P and S were on average 6 to 7% larger than all-electron PySCF's, by up to 0.6 eV, and some metals' were off by as large a share or more. A small shift whose initial- and final-state parts nearly cancel can be off by a larger one. A member with unlike atoms of an element gives the sort that its note names. Unless the quantity names an element, that atom can be of another element from one member to the next, as the one that binds comes first. Outside metals each face has its own zero, its vacuum level, so a change of binding energy between faces includes that of their potentials, and spectra wouldn't show it as it stands. Members can differ in their site and coverage, and their own records have the known errors."], "members": [{"member": "Ru(0001), with a quarter layer of O in hcp hollows (2×2)", "note": "1s of C in SiMe4, bonded to 3 H and Si; the mean of 3 at -0.71 and 1 at -1.07 in r²SCAN; counted from free SiMe4's C bonded to 3 H and Si; its own record has a doubt; its sort is unchecked against measurements. With a hole in every cell the work function is under 2 eV, so the species probably draws too many electrons.", "r²SCAN": -0.8, "RPBE": -0.86, "PBEsol": -0.78}, {"member": "Ir(111), with a quarter layer of O in fcc hollows (2×2)", "note": "1s of C in SiMe4, bonded to 3 H and Si; the mean of 3 at -0.53 and 1 at -0.94 in r²SCAN; counted from free SiMe4's C bonded to 3 H and Si; its own record has a doubt; its sort is unchecked against measurements. With a hole in every cell the work function is under 2 eV, so the species probably draws too many electrons.", "r²SCAN": -0.63, "RPBE": -0.69, "PBEsol": -0.61}], "agreement": {"margin": 0.1, "all methods": {"on_each_member's_sign": {"agree": 2, "disagree": 0}, "on_each_pair's_order": {"agree": 1, "disagree": 0}}, "RPBE against r²SCAN": {"on_each_member's_sign": {"agree": 2, "disagree": 0}, "on_each_pair's_order": {"agree": 1, "disagree": 0}, "mean_difference": -0.06, "mean_absolute_difference_as_percent_of_the_mean_size": 8.4, "mean_absolute_difference_in_changes_between_members_as_percent_of_their_mean_size": 0.0}, "PBEsol against r²SCAN": {"on_each_member's_sign": {"agree": 2, "disagree": 0}, "on_each_pair's_order": {"agree": 1, "disagree": 0}, "mean_difference": 0.02, "mean_absolute_difference_as_percent_of_the_mean_size": 2.8, "mean_absolute_difference_in_changes_between_members_as_percent_of_their_mean_size": 0.0}}}, {"quantity": "shift from the substrate's own line, of a surface atom that the species has changed, in eV", "methods_and_checks": ["Plane-wave PAW DFT in VASP 6.6.1, as the difference of total energies with and without a core hole, corrected on a surface for the hole's periodic images. Each functional takes the same structure, which r²SCAN+rVV10 in our DFT code relaxed, mostly from a learned potential's proposal. Each element's binding energies are tied to one measured line, so the functionals' agreement on their size shows little, and it's their changes between members that test them. The runs have a frozen core, and on our test molecules r²SCAN's 2p shifts of Al, Si, P and S were on average 6 to 7% larger than all-electron PySCF's, by up to 0.6 eV, and some metals' were off by as large a share or more. A small shift whose initial- and final-state parts nearly cancel can be off by a larger one. A member with unlike atoms of an element gives the sort that its note names. Unless the quantity names an element, that atom can be of another element from one member to the next, as the one that binds comes first. Outside metals each face has its own zero, its vacuum level, so a change of binding energy between faces includes that of their potentials, and spectra wouldn't show it as it stands. Members can differ in their site and coverage, and their own records have the known errors."], "members": [{"member": "Ru(0001), with a quarter layer of O in hcp hollows (2×2)", "note": "3d5/2 of surface Ru bonded to H and 9 Ru; its sort is unchecked against measurements", "r²SCAN": -0.42, "RPBE": -0.39, "PBEsol": -0.35}, {"member": "Ir(111), with a quarter layer of O in fcc hollows (2×2)", "note": "4f7/2 of surface Ir bonded to H and 9 Ir; its sort is unchecked against measurements", "r²SCAN": -0.49, "RPBE": -0.49, "PBEsol": -0.47}], "agreement": {"margin": 0.1, "all methods": {"on_each_member's_sign": {"agree": 2, "disagree": 0}, "on_each_pair's_order": {"agree": 0, "disagree": 0, "too_close_to_tell": 1}}, "RPBE against r²SCAN": {"on_each_member's_sign": {"agree": 2, "disagree": 0}, "on_each_pair's_order": {"agree": 0, "disagree": 0, "too_close_to_tell": 1}, "mean_difference": 0.015, "mean_absolute_difference_as_percent_of_the_mean_size": 3.3, "mean_absolute_difference_in_changes_between_members_as_percent_of_their_mean_size": null}, "PBEsol against r²SCAN": {"on_each_member's_sign": {"agree": 2, "disagree": 0}, "on_each_pair's_order": {"agree": 0, "disagree": 0, "too_close_to_tell": 1}, "mean_difference": 0.045, "mean_absolute_difference_as_percent_of_the_mean_size": 9.9, "mean_absolute_difference_in_changes_between_members_as_percent_of_their_mean_size": null}}}]}